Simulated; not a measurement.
{"formula": "Ag2TiO3", "space_group": "C2/c", "property": "band gap", "method": {"name": "HSE06, without phonons or spin–orbit coupling, but for the values that name the coupling", "program": "dft", "known_error": "In our tests on 25 oxides of early transition metals to which it gave 2 to 4 eV, HSE06 missed the measured gap, mostly an edge of absorption, by 0.4 eV on average, and was usually too wide."}, "notes": ["HSE06's band edges were sought on its k-mesh, at points where the ground state's bands lie at or near their edges, and where its own levels pointed to a narrower gap. So a place that symmetry doesn't fix is usually taken from those bands, and is only rough.", "Coordinates of k are in the reciprocal axes of the conventional cell."], "structure": {"cell": {"a": 17.148, "b": 7.708, "c": 5.001, "beta": 104.95}, "sites": [["Ag", "8f", 0.0945, 0.0939, 0.0846], ["Ag", "8f", 0.2498, 0.3721, 0.2346], ["Ti", "8f", 0.0767, 0.3785, 0.6191], ["O", "4e", 0, 0.4265, 0.25], ["O", "4e", 0, 0.7653, 0.25], ["O", "8f", 0.134, 0.1945, 0.5372], ["O", "8f", 0.1352, 0.4314, 0.9892]], "relaxed_in": "r²SCAN", "starting_structure": "a measured one from the Crystallography Open Database"}, "values": {"band_gap_eV": 2.64, "gap_type": "indirect", "valence_top_at": "near k = (1, 0.33, 0)", "conduction_bottom_at": "Γ", "least_direct_gap_eV": 2.7, "least_direct_gap_at": "Γ", "band_gap_with_spin_orbit_eV": 2.61}, "ground_state": {"method": "r²SCAN", "program": "dft", "energy_above_hull_meV_per_atom": 9, "band_gap_eV": 1.66, "magnetic_order": "none"}, "notes_on_the_results": {"notes": ["The gap with spin–orbit coupling is HSE06's, less the 0.03 eV that the coupling takes from the gap in r²SCAN on this structure."]}, "run_times": {"this_property": ["HSE06 single point with band energies (24 atoms, 32 k-points, bands at 3 k-points): 52 s on 16 vCPUs (AMD EPYC).", "r²SCAN+SOC single point with band energies (24 atoms, 32 k-points, with a search for the band edges over many further k-points): 34 s on 16 vCPUs (AMD EPYC).", "Together these used 23 vCPU-minutes.", "Of these, the runs added for a study of the band edges with spin–orbit coupling (methods run: r²SCAN+SOC) used 9.1 vCPU-minutes.", "A calculation may also rest on runs that weren't added for it."]}}